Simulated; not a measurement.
{"material": "Fddd TiGe₂(010) on Pm-3m TmMg(100)", "family": "joints between two conductors", "design": {"substrate": "TmMg", "film": "TiGe2", "fit": 1}, "method": "One abrupt interface between two stoichiometric slabs in vacuum, at 0 K, with the film strained to the substrate. Indices are on the axes of each space group's standard setting. Each crystal was relaxed beforehand in r²SCAN+rVV10 in VASP. The learned potential PET-MAD ranked its faces and endings, and with D3 chose the arrangement, and but for magnetic metals and some other magnets set the film's thinning and inner displacements and each slab's far face, which DFT holds as they are. r²SCAN+rVV10 in our DFT code (PAW, 480 eV, dipole correction) relaxed up to 6 Å on each side of the interface, and the same atoms of each slab alone, for up to three pairs of endings. The values are those of the pair with the highest work of separation less the cost of its two cuts, which is the potential's less what the bare slabs gain in DFT.", "check_against_measurements": {"summary": "The works were compared with published values for 30 pairs. The 6 pairs of solid elements, whose values rest on estimated surface energies, were 0.27 J/m² off (root mean square), but the 24 of a metal on a carbide, nitride or boride, mostly measured as liquid drops and then raised by 28% (the median by which the solid metals' calculated surface energies exceed their liquids' measured surface tensions), were 1.3 J/m² too high on average, and their differences hardly beat predicting none (1.15 against 1.26 J/m²). The work functions of 41 faces, nearly all of elements, were 0.31 eV off, and 0.11 eV too low on average. Works between other compounds, and the distance, are unchecked. About a fifth of the library was added after this comparison: most of its magnets, ordered alloys and semimetals, every crystal of over 24 atoms, and those with Pr, Nd or a noble gas.", "properties": {"work of separation": {"bar": "missed, with an error in a change of 1.18 J/m², against a bar of 0.45 and 1.44 for predicting no change", "least_change_taken_as_resolved": "1.45 J/m²"}, "contact potential": {"bar": "missed, with an error in a change of 0.41 eV, against a bar of 0.30 and 0.82 for predicting no change", "least_change_taken_as_resolved": "0.45 eV"}}}, "known_limit": "Where our DFT code holds a lanthanide's 4f shell in the core, it uses pslibrary's PAW files with an added f projector. That projector was set by agreement with VASP, so a repeat in VASP isn't wholly independent.", "warnings": ["The 4f electrons of Tm are held in the core, as for a trivalent atom, by pslibrary's PAW files with an added f projector that was set by agreement with VASP.", "Nothing tests whether the two crystals would react, or whether this interface could be grown. Other faces, endings or oxygen contents can give very different values."], "caution": "Some of these results are doubtful; see the notes after them.", "substrate": {"formula": "TmMg", "space_group": "Pm-3m", "lattice_lengths_A": [3.736, 3.736, 3.736], "face": "(100)", "cells_in_the_ending": 1, "outer_planes_before_relaxing": "Tm, Mg at 1.9 Å", "bare_work_function_eV": 3.14}, "film": {"formula": "TiGe2", "space_group": "Fddd", "lattice_lengths_A": [5.016, 8.589, 8.74], "face": "(010)", "cells_in_the_ending": 1, "outer_planes_before_relaxing": "Ge, Ti at 0.7 Å, Ge at 1.4 Å, Ge at 2.1 Å", "note": "The lattice lengths are the unstrained crystal's, and the bare levels the strained film's.", "bare_work_function_eV": 4.73}, "fit": "3 cells of TiGe₂(010) on 5 of TmMg(100), with [10-1] along [011], in 69.8 Å² and 94 atoms; the film is strained by +4.9% and +1.2% in the plane and −1.2% along its normal", "values": {"work_of_separation_J_per_m2": 3.0, "shortest_distance_across_A": 2.69, "contact_potential_eV": 1.58}, "standard_errors": {}, "definitions": {"work_of_separation_J_per_m2": "The energy to part the interface into two relaxed slabs, with the film still strained.", "shortest_distance_across_A": "The shortest distance between an atom of the substrate and one of the film.", "contact_potential_eV": "The film's work function less the substrate's, on the bare faces that join."}, "search": ["the learned potential PET-MAD, with D3's dispersion, relaxed 32 placings of 2 pairs of endings, and has a work of separation of 3.03 J/m² for this one", "TmMg ends, before relaxing and in one cell of its face, in Tm, Mg at 1.9 Å", "TiGe₂ ends, before relaxing and in one cell of its face, in Ge, Ti at 0.7 Å, Ge at 1.4 Å, Ge at 2.1 Å", "the potential has no spin, and was given Y in place of Tm"], "other_endings": ["in the same DFT with TmMg ending in Mg, Tm at 1.9 Å, which ranks 0.79 J/m² behind: contact potential +1.17 eV and work of separation 2.23 J/m² (its joined cell's furthest atom, of Ge, moved 2.37 Å; less sure, for a rearranged joined cell)"], "bonding": "shortest distance across 2.69 Å (Ge–Mg, the film's atom first); contacts within 1.17 times their covalent radii and 0.7 Å of both atoms' shortest: Ge–Mg 1.4 per nm² at 2.69 Å, Ge–Tm 30.1 per nm² at 2.74–3.28 Å, Ti–Tm 5.7 per nm² at 2.93–3.37 Å", "structure": {"cell_A": [[3.736, 3.736, 0.0], [-11.208, 7.472, 0.0], [0.0, 0.0, 40.32]], "symbols": "Mg Tm Mg Tm Mg Tm Mg Tm Mg Tm Mg Tm Mg Tm Mg Tm Mg Tm Mg Tm Mg Tm Mg Tm Mg Tm Mg Tm Mg Tm Mg Tm Mg Tm Mg Tm Mg Tm Mg Tm Ge Ti Ge Ge Ti Ge Ge Ti Ge Ge Ti Ge Ge Ti Ge Ge Ti Ge Ge Ti Ge Ge Ti Ge Ge Ti Ge Ge Ti Ge Ge Ti Ge Ge Ti Ge Ge Ti Ge Ge Ti Ge Ge Ti Ge Ge Ti Ge Ge Ti Ge Ge Ti Ge", "substrate_atoms": 40, "positions_from_the_learned_potential_A": [[-5.6, 9.34, 6.7], [-7.47, 7.47, 8.7], [-5.6, 9.34, 10.65], [-7.47, 7.47, 12.56], [-5.6, 9.34, 14.43], [-7.53, 7.51, 16.32], [-5.58, 9.25, 18.3], [-7.41, 7.3, 20.21], [-1.87, 5.6, 6.7], [-3.74, 3.74, 8.7], [-1.87, 5.6, 10.65], [-3.74, 3.74, 12.56], [-1.87, 5.6, 14.43], [-3.73, 3.7, 16.29], [-1.94, 5.56, 18.22], [-4.03, 3.89, 19.92], [-5.6, 5.6, 6.7], [-3.74, 7.47, 8.7], [-5.6, 5.6, 10.65], [-3.74, 7.47, 12.56], [-5.6, 5.6, 14.43], [-3.75, 7.46, 16.33], [-5.71, 5.67, 18.11], [-3.99, 7.43, 20.81], [1.87, 1.87, 6.7], [3.73, 3.74, 8.7], [-9.34, 9.34, 10.65], [0.0, 0.0, 12.56], [1.87, 1.87, 14.43], [-11.2, 7.48, 16.46], [-9.32, 9.31, 18.45], [-7.23, 10.9, 20.74], [-1.87, 1.87, 6.7], [-0.0, 3.74, 8.7], [-1.87, 1.87, 10.65], [-0.0, 3.74, 12.56], [-1.87, 1.87, 14.43], [0.08, 3.76, 16.43], [-1.7, 1.97, 18.45], [0.28, 3.92, 20.48], [-6.35, 8.5, 33.62], [-3.8, 8.03, 32.89], [-5.6, 6.1, 32.49], [-8.07, 6.79, 31.85], [-6.24, 8.67, 30.94], [-3.75, 8.03, 30.19], [-5.61, 6.17, 29.67], [-8.09, 6.81, 28.89], [-6.23, 8.67, 28.19], [-3.73, 8.05, 27.45], [-5.59, 6.16, 26.78], [-8.0, 6.8, 25.65], [-6.05, 8.68, 25.61], [-3.58, 8.17, 24.42], [-6.92, 10.81, 23.94], [-8.75, 5.87, 22.49], [-6.82, 7.83, 23.33], [-1.96, 5.52, 20.93], [-0.12, 2.27, 33.62], [-8.78, 9.28, 32.89], [-10.58, 7.35, 32.49], [1.89, 4.3, 31.85], [-0.01, 2.44, 30.94], [-8.73, 9.28, 30.19], [-10.59, 7.42, 29.67], [1.87, 4.32, 28.89], [0.0, 2.44, 28.19], [-8.71, 9.29, 27.45], [-10.55, 7.38, 26.72], [1.84, 4.28, 26.07], [-0.08, 2.45, 25.59], [-8.89, 9.21, 24.77], [-0.62, 4.77, 23.95], [1.83, 3.98, 23.09], [-0.05, 2.13, 23.05], [-9.0, 8.84, 22.05], [-5.11, 3.52, 33.62], [-2.55, 3.05, 32.89], [-0.61, 4.86, 32.49], [-3.09, 5.54, 31.85], [-4.99, 3.69, 30.94], [-2.51, 3.05, 30.19], [-0.63, 4.93, 29.67], [-3.11, 5.56, 28.89], [-4.98, 3.69, 28.19], [-2.49, 3.07, 27.45], [-0.64, 4.95, 26.78], [-3.1, 5.67, 26.03], [-4.95, 3.83, 25.4], [-2.52, 3.02, 24.6], [-5.85, 5.61, 22.3], [-3.23, 5.53, 23.26], [-4.75, 3.34, 22.8], [-2.17, 2.86, 21.82]], "relaxed_positions_A": [[-5.6, 9.34, 6.7], [-7.47, 7.47, 8.7], [-5.6, 9.34, 10.65], [-7.47, 7.47, 12.56], [-5.6, 9.34, 14.43], [-7.61, 7.51, 16.26], [-5.67, 9.22, 18.16], [-7.43, 7.13, 19.95], [-1.87, 5.6, 6.7], [-3.74, 3.74, 8.7], [-1.87, 5.6, 10.65], [-3.74, 3.74, 12.56], [-1.87, 5.6, 14.43], [-3.7, 3.67, 16.24], [-1.96, 5.6, 18.05], [-4.08, 3.97, 19.77], [-5.6, 5.6, 6.7], [-3.74, 7.47, 8.7], [-5.6, 5.6, 10.65], [-3.74, 7.47, 12.56], [-5.6, 5.6, 14.43], [-3.77, 7.49, 16.26], [-5.67, 5.64, 17.88], [-4.09, 7.34, 20.63], [1.87, 1.87, 6.7], [3.73, 3.74, 8.7], [-9.34, 9.34, 10.65], [0.0, 0.0, 12.56], [1.87, 1.87, 14.43], [-11.25, 7.47, 16.43], [-9.43, 9.27, 18.46], [-7.33, 10.57, 20.84], [-1.87, 1.87, 6.7], [-0.0, 3.74, 8.7], [-1.87, 1.87, 10.65], [0.0, 3.74, 12.56], [-1.87, 1.87, 14.43], [0.11, 3.77, 16.36], [-1.61, 2.1, 18.4], [0.35, 4.2, 20.32], [-6.26, 8.47, 33.45], [-3.71, 8.01, 32.72], [-5.5, 6.08, 32.32], [-7.98, 6.76, 31.68], [-6.15, 8.64, 30.77], [-3.66, 8.01, 30.03], [-5.52, 6.15, 29.5], [-8.0, 6.78, 28.72], [-6.14, 8.64, 28.02], [-3.64, 8.02, 27.28], [-5.49, 6.13, 26.57], [-7.89, 6.79, 25.5], [-5.95, 8.66, 25.41], [-3.5, 8.14, 24.24], [-6.9, 10.95, 23.83], [-8.64, 5.78, 22.28], [-6.67, 7.75, 23.17], [-1.98, 5.58, 20.74], [-0.03, 2.25, 33.45], [-8.69, 9.25, 32.72], [-10.49, 7.32, 32.32], [1.98, 4.27, 31.68], [0.08, 2.42, 30.77], [-8.64, 9.25, 30.03], [-10.5, 7.39, 29.5], [1.96, 4.29, 28.72], [0.09, 2.42, 28.02], [-8.62, 9.27, 27.28], [-10.47, 7.35, 26.53], [1.93, 4.27, 25.89], [0.02, 2.39, 25.26], [-8.77, 9.22, 24.52], [-0.6, 4.8, 23.7], [1.88, 4.12, 22.93], [0.09, 2.19, 22.63], [-8.91, 8.44, 21.94], [-5.02, 3.49, 33.45], [-2.46, 3.02, 32.72], [-0.52, 4.83, 32.32], [-3.0, 5.52, 31.68], [-4.9, 3.66, 30.77], [-2.42, 3.03, 30.03], [-0.54, 4.9, 29.5], [-3.02, 5.54, 28.72], [-4.89, 3.66, 28.02], [-2.4, 3.04, 27.28], [-0.54, 4.91, 26.56], [-3.0, 5.62, 25.87], [-4.85, 3.77, 25.18], [-2.41, 2.95, 24.32], [-6.02, 5.53, 21.92], [-3.22, 5.64, 23.13], [-4.71, 3.43, 22.58], [-2.07, 2.99, 21.5]], "largest_force_eV_per_A": 0.041}, "notes_on_the_results": {"warnings": ["The joined cell has rearranged, moving an atom of Ge in TiGe₂ by 3.1 Å, and another search could end elsewhere."]}, "run_times": ["structure search with the learned potential PET-MAD and D3 (94 atoms): 219 s on 16 vCPUs (AMD EPYC).", "r²SCAN+rVV10 relaxation of a slab in our DFT code, 6 runs (40 to 94 atoms): 60 to 1,181 s each on 16 vCPUs (AMD EPYC, Intel Xeon).", "r²SCAN+rVV10 single point of a slab in our DFT code, 5 runs (40 to 94 atoms): 97 to 227 s each on 16 vCPUs (AMD EPYC, Intel Xeon)."]}